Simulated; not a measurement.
{"formula": "RuGe4P4", "space_group": "P1", "property": "effective masses", "method": {"name": "r²SCAN without spin–orbit coupling or phonons, as the bare bands' conductivity masses, averaged over each edge's carriers at 300 K", "program": "The DFT code and BoltzTraP2 26.3.1", "known_error": "We have no test on the edges of a gap that may lie between d levels, whose masses depend strongly on the functional."}, "notes": ["A carrier's mass is the harmonic mean over directions.", "The distance to the next band is the least at one k-point, among the states within 0.1 eV of the edge.", "Coordinates of k are in the reciprocal axes of the conventional cell.", "The remaining notes are on the crystal's structure and ground state.", "The gap in r²SCAN is typically 20 to 30% too narrow, by our tests."], "structure": {"cell": {"a": 5.081, "b": 5.783, "c": 6.339, "alpha": 85.69, "beta": 68.44, "gamma": 70.76}, "sites": [["Ru", "1a", 0, 0, 0], ["Ge", "1a", 0.2368, 0.3325, 0.4289], ["Ge", "1a", 0.3567, 0.5804, 0.881], ["Ge", "1a", 0.6673, 0.7642, 0.224], ["Ge", "1a", 0.8401, 0.9642, 0.6855], ["P", "1a", 0.1535, 0.0059, 0.3098], ["P", "1a", 0.3295, 0.2116, 0.7631], ["P", "1a", 0.6307, 0.3915, 0.1179], ["P", "1a", 0.7639, 0.6296, 0.562]], "relaxed_in": "r²SCAN", "starting_structure": "a calculated one from the Alexandria database"}, "values": {"electron_mass_mₑ": 0.3, "electron_masses_by_direction_mₑ": {"at 9° from the normal to the ac plane": 0.19, "at 19° from [10−1]": 0.27, "at 8° from [101]": 0.85}, "electron_density_of_states_mass_mₑ": 0.52, "effective_density_of_conduction_states_at_300_K_per_cm3": 9.3e+18, "conduction_bottom_at": "zone-boundary point k = (0.5, 0, 0.5)", "distance_to_the_next_conduction_band_eV": 0.73, "hole_mass_mₑ": 1.2, "hole_masses_by_direction_mₑ": {"at 13° from [1−11]": 0.7, "at 27° from the normal to the bc plane": 1.7, "at 15° from [011]": 1.9}, "hole_density_of_states_mass_mₑ": 1.4, "effective_density_of_valence_states_at_300_K_per_cm3": 4.3e+19, "valence_top_at": "Γ", "distance_to_the_next_valence_band_eV": 0.26}, "ground_state": {"method": "r²SCAN", "program": "dft", "energy_above_hull_meV_per_atom": 34, "magnetic_order": "none"}, "run_times": {"this_property": ["r²SCAN single point with band energies, 5 runs (9 atoms, 75 k-points): from 11 s (bands at 277 k-points) to 17 s (bands at 320 k-points) on 16 vCPUs (AMD EPYC), summing to 73 s.", "BoltzTraP2, band interpolation and Boltzmann transport (9 atoms, 4 bands, 713 irreducible k-points): 11 s on 4 vCPUs (AMD EPYC).", "Together these used 20 vCPU-minutes."]}}